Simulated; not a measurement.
{"formula": "Ti6Sn2P", "space_group": "P-62m", "property": "Bader charges", "method": {"name": "r²SCAN, with Bader's analysis of the density", "program": "our DFT code", "known_error": "In our tests on over 100 crystals, our DFT code's and VASP's mean charges of an element differed by 0.01 e in the median, and by about 0.3 e at most, in perchlorates, where our DFT code's match a calculation with all the electrons."}, "notes": ["A Bader charge is not an oxidation state: in a salt it's usually smaller, and in an alloy it also counts how the atoms share the space.", "Our own script averages the atoms' charges, and gives any maximum of the density on a bond between two like atoms of a non-metal or metalloid to those atoms.", "Electrons between the atoms, as in an electride, count as an atom's unless the density has a maximum there.", "The values leave out spin–orbit coupling."], "structure": {"cell": {"a": 7.143, "c": 3.557}, "sites": [["Ti", "3f", 0.2371, 0, 0], ["Ti", "3g", 0.6265, 0, 0.5], ["Sn", "2c", "1/3", "2/3", 0], ["P", "1b", 0, 0, 0.5]], "relaxed_in": "r²SCAN", "starting_structure": "a calculated one from the Open Quantum Materials Database"}, "values": {"mean_charges_e": {"Ti": 0.99, "Sn": -1.74, "P": -2.46}, "mean_basin_volumes_Å3": {"Ti": 12.8, "Sn": 29.3, "P": 22.1}}, "ground_state": {"method": "r²SCAN", "program": "our DFT code", "energy_above_hull_meV_per_atom": 0, "magnetic_order": "none"}, "run_times": {"this_property": ["Our DFT code, r²SCAN single point with Bader charges (9 atoms, 686 k-points): 36 s on 4 vCPUs (AMD EPYC)."]}}